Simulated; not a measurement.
{"material": "amorphous Sb₅₇Se₄₃", "nominal_atomic_percent": {"Sb": 57.0, "Se": 43.0}, "how_its_cells_were_made": "A learned potential (a NEP) cooled 6 melts of about 100 atoms (starting temperature 1200 K) at 0.7 to 2.1 K/ps, under 0.3 GPa, and another, PET-MAD, annealed them. VASP, in r²SCAN+rVV10 without spin, then relaxed each glass's atoms and volume at 0 K. The melts were cooled under a load, which was chosen to bring six trial glasses near their measured densities. So fast a quench leaves more disorder than a real glass has, and the composition may really crystallise or unmix.", "cell": "Number 3 of 6. One cell's values scatter about the glass's.", "atoms_in_the_cell": {"Sb": 56, "Se": 42}, "structure": {"method": "A learned potential's quench, last relaxed in r²SCAN+rVV10 by our DFT code.", "cubic_cell_side_angstrom": 14.514, "positions_angstrom": {"Sb": [[2.3, 9.13, 4.42], [9.28, 10.84, 4.93], [7.63, 4.49, 13.82], [7.75, 0.42, 11.32], [14.24, 11.39, 2.72], [7.1, 6.56, 11.27], [7.63, 3.5, 8.59], [7.16, 6.92, 8.4], [4.0, 8.81, 12.25], [1.4, 9.94, 0.27], [10.78, 12.65, 3.16], [13.46, 12.01, 13.72], [10.37, 6.18, 11.21], [10.03, 7.41, 0.73], [1.75, 13.14, 5.95], [1.25, 2.33, 7.27], [2.8, 12.27, 13.71], [13.31, 4.48, 9.76], [10.5, 3.26, 2.03], [1.02, 11.15, 10.31], [10.21, 8.75, 12.61], [4.12, 2.97, 7.52], [7.42, 14.27, 1.67], [4.25, 6.04, 11.46], [7.65, 1.77, 5.13], [11.31, 4.12, 5.81], [4.65, 10.02, 7.43], [13.46, 1.73, 3.79], [4.91, 2.32, 13.63], [11.91, 0.53, 11.56], [5.93, 11.09, 3.86], [10.85, 0.56, 14.37], [12.91, 12.5, 7.9], [13.82, 5.88, 2.42], [4.77, 2.2, 4.79], [2.15, 0.02, 0.84], [7.59, 3.21, 1.94], [10.23, 2.11, 8.36], [7.11, 11.31, 10.31], [7.45, 11.65, 0.21], [7.15, 6.98, 0.74], [10.29, 9.39, 8.86], [1.11, 8.88, 12.12], [3.98, 8.6, 0.64], [7.35, 5.69, 3.37], [10.51, 4.8, 14.09], [10.56, 12.32, 13.5], [4.5, 6.17, 6.16], [4.32, 0.27, 8.57], [7.68, 0.68, 7.87], [12.23, 9.22, 6.72], [1.9, 4.04, 0.68], [0.63, 5.47, 12.99], [7.35, 9.18, 12.38], [0.88, 7.32, 7.95], [4.78, 11.35, 1.2]], "Se": [[5.31, 8.24, 4.94], [7.95, 9.99, 2.65], [4.31, 13.5, 6.26], [5.6, 2.17, 11.14], [0.7, 13.14, 11.96], [4.16, 7.73, 8.62], [4.36, 4.96, 13.87], [1.29, 5.03, 9.16], [8.36, 1.18, 13.76], [4.55, 11.37, 9.75], [13.44, 6.8, 14.43], [10.37, 11.9, 7.49], [10.61, 8.6, 4.83], [13.83, 3.41, 1.43], [12.7, 0.38, 8.73], [13.88, 14.11, 0.67], [1.88, 6.19, 2.21], [11.1, 1.62, 5.18], [10.17, 13.15, 11.0], [4.8, 4.68, 3.75], [13.89, 3.37, 12.01], [1.69, 0.28, 8.86], [12.87, 6.86, 10.67], [7.75, 9.45, 7.93], [2.06, 10.23, 6.81], [9.83, 6.6, 8.61], [1.89, 6.6, 5.6], [4.87, 0.21, 1.75], [1.46, 1.11, 4.88], [8.16, 4.19, 6.09], [12.95, 10.95, 10.08], [2.26, 12.14, 3.58], [11.63, 10.83, 1.53], [13.89, 4.0, 5.0], [10.62, 5.37, 3.55], [13.1, 6.76, 6.8], [10.2, 2.41, 10.95], [2.43, 1.52, 13.19], [6.34, 12.92, 12.42], [7.28, 13.31, 4.2], [12.98, 12.86, 4.56], [14.21, 9.09, 4.0]]}}, "density": {"method": "The volume that VASP's r²SCAN+rVV10 gave after the learned potential's quench.", "known_error": "It was about 4% under the measured density in 32 chalcogenide glasses and films.", "g_per_cm3": 5.5}, "thermal_conductivity": {"method": "Calculated by the harmonic theory of Allen and Feldman, in r²SCAN+rVV10 without spin, by our plane-wave PAW DFT code. That relaxed the cell's atoms again at its volume, to 0.003 eV/Å, and found its force constants by perturbation theory, at 300 eV and Γ. They were interpolated to 4×4×4 wavevectors, with the long-ranged forces of the Born charges. A mode's diffusivity sums its couplings to the others by the heat flux, and we gave that sum's delta function a Gaussian's standard deviation of 0.33 meV, which is four spacings of the lower half of the modes. The modes have Bose–Einstein statistics, and the structure is frozen at every temperature. Anharmonicity, the long free paths of sound waves, any electrons' heat and a film's interfaces are left out.", "known_error": "It usually reads low, and it failed its check on changes. For about 35 chalcogenide glasses and films at room temperature, it gave a median of about 0.75 of the measured value, and 0.6 to 1.15 for eight in ten. Most bulk selenides read about 0.7, as did Ge₂Sb₂Te₅, the best-measured film, while one laboratory's films and two Te-rich glasses mostly read high. It followed the changes among bulk Ge–Ga–Se glasses, but among like tellurides it did worse than assuming none. Other temperatures are unchecked, and many such glasses soften or crystallise below 600 K.", "cautions": ["Some of these results are doubtful; see the notes after them."], "at_300_k_w_per_m_k": 0.183, "along_x_y_and_z_at_300_k_w_per_m_k": [0.202, 0.16, 0.186], "by_temperature_w_per_m_k": {"100 K": 0.167, "150 K": 0.176, "200 K": 0.18, "250 K": 0.182, "300 K": 0.183, "400 K": 0.184, "500 K": 0.184, "600 K": 0.185}, "notes_on_the_results": {"cautions": ["In this cell, some interpolated modes away from Γ are imaginary, and are left out."]}}, "dielectric_response": {"method": "Perturbation theory in r²SCAN+rVV10 by our DFT code, on one shifted k-point, with the ions' part from the harmonic modes at Γ. One soft mode can dominate that part in a cell.", "known_error": "These weren't checked against measurements, and defect levels in a quenched cell's gap can inflate them. In 99 chalcogenide cells the electronic constant was a median 6% above that of a method in VASP, and the static one 9%. In this cell, the program warned that the k-points may be too few for this response.", "electronic_dielectric_constant": 16.9, "static_dielectric_constant": 39.6, "mean_born_charges_e": {"Sb": 1.88, "Se": -2.51}}, "notes_on_the_results": {"remarks": ["1 of the 6 melts showed Bragg peaks at first, and ended amorphous only when cooled again, faster."]}, "run_times": ["r²SCAN+rVV10 relaxation, perturbation theory with a field and Allen–Feldman sums in our DFT code (98 atoms): 1,090 s on 16 vCPUs (AMD EPYC)."]}